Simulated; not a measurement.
{"formula": "V1.25Ga0.75O3", "space_group": "C2/c", "property": "random alloy", "of": {"alloy": "(V1-xGax)2O3", "x": 0.375}, "method": {"name": "r²SCAN+U (U = 1 eV on V) on a special quasirandom cell of 60 atoms, at 0 K and without the entropy of mixing; the gap is HSE06's without spin–orbit coupling, from that cell's highest filled level to its lowest empty one", "program": "The DFT code, and icet 4.0 for the arrangement", "known_error": "In our tests on seven magnetic oxides of Ti or V, HSE06's gap was 0.9 to 2.2 eV wider than the measured one."}, "notes": ["The gap is that of one small arrangement, whose outermost levels may lie on a few atoms, so it can differ in a larger cell.", "r²SCAN+U can choose the wrong magnetic order for an end member, or give one to a crystal that really has none.", "The distances are means over each shared site's 6 nearest atoms.", "The formation energy is relative to V's fitted energy, α-Ga and O₂'s fitted energy."], "structure": {"cell": {"a": 8.636, "b": 5.077, "c": 5.445, "beta": 123.06}, "sites": [[{"V": 0.625, "Ga": 0.375}, "8f", 0.1004, 0.2494, 0.0576], ["O", "4e", 0, 0.0636, 0.25], ["O", "8f", 0.1519, 0.3999, 0.7533]], "relaxed_in": "r²SCAN+U", "starting_structure": "one between the relaxed V2O3 and Ga2O3, both begun in the structure of V2O3, which is a measured one from the Crystallography Open Database"}, "values": {"band_gap_eV": 2.51, "mixing_energy_meV_per_atom": 18.2, "interaction_parameter_eV_per_shared_site": 0.194, "formation_energy_eV_per_atom": -2.364, "net_spin_moment_μB_per_atom": null, "mean_sizes_of_spin_moments_in_atomic_spheres_μB": {"V": 1.48}, "density_g_per_cm3": 5.44, "volume_Å3_per_atom": 10.0, "volume_above_vegards_law_percent": 0.5, "mean_nearest_neighbour_distances_Å": {"V–O": 2.03, "Ga–O": 2.01}}, "ground_state": {"method": "r²SCAN+U", "program": "dft", "energy_above_hull_meV_per_atom": 32}, "notes_on_the_results": {"notes": ["Among measured and predicted phases the hull is of GaVO3 (C2/c) and V2O3 (C2/c), and lies 14 meV per atom below the end members in this structure, from which the mixing energy is taken.", "The cell's spins were started in the antiferromagnetic order that was found for V2O3, with its ions' orbitals filled as in the end members. No other start was tried, so a lower state may exist, and a real alloy's spins may be disordered. The mixing energy is taken from each end member's own lowest state, which for Ga2O3 has no moments.", "The cell's net moment of 0.03 μB per atom doesn't count as a value, since it depends on how this one arrangement shares the atoms between the two directions of spin.", "The structure is the supercell's average, in V2O3's symmetry, and the atoms lie up to 0.09 Å from its sites. A learned potential took the relaxation's first steps, and DFT finished it."]}, "run_times": {"this_property": ["r²SCAN+U single point, 13 runs: from 5 s (10 atoms, 320 k-points, light settings) to 16 s (10 atoms, 108 k-points, spin-polarised) on 4 vCPUs, summing to 2.4 min.", "r²SCAN+U single point, 12 runs (spin-polarised): from 6 s (20 atoms, 200 k-points, light settings) to 26 s (20 atoms, 160 k-points, light settings) on 16 vCPUs, summing to 2.5 min.", "r²SCAN+U search for the lowest filling of the orbitals, 3 runs (spin-polarised, light settings): from 11 s (20 atoms, 18 k-points) to 63 s (10 atoms, 3×3×3 k-mesh) on 4 vCPUs, summing to 97 s.", "r²SCAN+U relaxation (10 atoms, 432 k-points, spin-polarised, 5 steps): 16 s on 4 vCPUs (Intel Xeon 6975P-C).", "r²SCAN+U relaxation, 4 runs (spin-polarised): from 18 s (20 atoms, 90 k-points, 10 steps) to 31 s (20 atoms, 90 k-points, 12 steps) on 16 vCPUs (AMD EPYC), summing to 98 s.", "r²SCAN+U single point with band energies, 5 runs (20 atoms, 200 k-points, spin-polarised): from 7 s (bands at 8 k-points) to 27 s (bands at 198 k-points) on 16 vCPUs (AMD EPYC), summing to 78 s.", "The learned potential PET-MAD, first guess at the structure, which DFT may not use (20 atoms): 14 s on 4 vCPUs (AMD EPYC).", "r²SCAN single point, 3 runs: from 13 s (10 atoms, 384 k-points) to 19 s (20 atoms, 60 k-points, spin-polarised) on 4 vCPUs (AMD EPYC), summing to 49 s.", "r²SCAN single point (20 atoms, 200 k-points): 9 s on 16 vCPUs (AMD EPYC).", "r²SCAN relaxation, 2 runs (20 atoms): 7 s (36 k-points, 2 steps) and 8 s (60 k-points, 5 steps) on 16 vCPUs (AMD EPYC).", "r²SCAN relaxation (20 atoms, 48 k-points, 8 steps): 21 s on 4 vCPUs (AMD EPYC).", "r²SCAN single point with band energies (10 atoms, 384 k-points, bands at 199 k-points): 10 s on 16 vCPUs (AMD EPYC).", "r²SCAN single point with band energies, 2 runs (10 atoms, 384 k-points): 14 s (bands at 32 k-points) and 14 s (bands at 27 k-points) on 4 vCPUs (AMD EPYC).", "The learned potential PET-OMat, relaxations of the shaken end members, with the choice of their supercell (60 atoms): 35 s on 4 vCPUs (AMD EPYC).", "icet and the learned potential PET-OMat, search for a special quasirandom structure, and its relaxation to start DFT from (60 atoms): 31 s on 4 vCPUs (AMD EPYC).", "r²SCAN+U relaxation (60 atoms, 36 k-points, spin-polarised, 7 steps): 5.2 min on 16 vCPUs (AMD EPYC).", "r²SCAN+U single point (60 atoms, 75 k-points, spin-polarised): 4.7 min on 16 vCPUs (AMD EPYC).", "r²SCAN+U single point with band energies, 3 runs (60 atoms, 75 k-points, spin-polarised): from 5.2 min (bands at 15 k-points) to 6.6 min (bands at 75 k-points) on 16 vCPUs (AMD EPYC), summing to 18 min.", "HSE06 single point with band energies (60 atoms, 12 k-points, bands at 6 k-points, spin-polarised): 4.1 min on 32 vCPUs (AMD EPYC).", "Together these used 12 vCPU-hours.", "Its runs, timed or not, include those on its pure end members."]}}